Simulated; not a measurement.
{"formula": "Sr2Rh4AgSn3", "space_group": "P-4m2", "property": "orbital make-up of the electronic states", "method": {"name": "r²SCAN, with Löwdin's projections of the states", "program": "our DFT code", "known_error": "In our tests on 61 crystals, our DFT code and VASP agreed within 0.05 eV on a centre and 1 point on a share nine times in ten, but another choice of orbitals often changes a share by 10 to 60% of itself, and typically moves a centre by 0.1 eV, or by 0.3 for an early metal's d and 0.7 for a metal's p."}, "notes": ["Our DFT code projects the states on free atoms' orbitals, made orthogonal by Löwdin's method, and our own script averages over energy, so counts and shares are approximate.", "A shell's centre is the mean energy of the middle 80% of its filled states, over all its element's atoms, and its marks are the means around their 10% and 90% points. Its count includes its share of the bonds, so a formally empty shell has one too.", "Energies are from the Fermi level, and states are counted down to −12 eV, or −17 for Sn 5s and Sn 5p. A shell may have gaps between its marks, so its centre is a mean and needn't be a level. Weight in a distant band can pull a mark far out, and the centre too.", "Densities of states are of both spins, and are converged to about 5%, except beside narrow peaks and in dips. Those at the Fermi level are averaged over about 0.1 eV, so beside a steep edge they take in its tail.", "The rest of the states lies in shells that aren't named, such as most elements' outer s, or in no orbital, as between the atoms. Most metals' empty p shells aren't projected on, so their neighbours' counts and shares take in part of that weight.", "The empty d shell of Sr is projected on for the shares, and not for the counts.", "The d shell of Sr is wide enough to take in part of the neighbours' states, so its weight at the Fermi level can be too high.", "These states are calculated without spin–orbit coupling, which would split Sn 5p."], "structure": {"cell": {"a": 4.473, "c": 10.884}, "sites": [["Sr", "2g", 0, 0.5, 0.252], ["Rh", "1a", 0, 0, 0], ["Rh", "1b", 0.5, 0.5, 0], ["Rh", "2g", 0, 0.5, 0.6359], ["Ag", "1c", 0.5, 0.5, 0.5], ["Sn", "1d", 0, 0, 0.5], ["Sn", "2g", 0, 0.5, 0.8748]], "relaxed_in": "r²SCAN", "starting_structure": "a calculated one from the Alexandria database"}, "values": {"filled_shells": {"Rh 4d": {"electrons_per_atom": 8.6, "centre_eV": -2.13, "lower_mark_eV": -3.9, "upper_mark_eV": -1.0}, "Ag 4d": {"electrons_per_atom": 9.8, "centre_eV": -4.76, "lower_mark_eV": -5.2, "upper_mark_eV": -2.9}, "Sn 5s": {"electrons_per_atom": 1.5, "centre_eV": -7.85, "lower_mark_eV": -8.7, "upper_mark_eV": -3.8}, "Sn 5p": {"electrons_per_atom": 2.8, "centre_eV": -3.01, "lower_mark_eV": -4.6, "upper_mark_eV": -0.7}}, "states_at_the_fermi_level_per_eV_per_atom": 0.4, "mean_states_per_eV_per_atom_in_ranges_from_the_fermi_level": {"−1.5 to 0 eV": 0.85, "−0.3 to 0 eV": 0.37, "0 to 0.3 eV": 0.45, "0 to 1.5 eV": 0.51}, "shares_at_the_fermi_level_percent": {"Rh 4d": 41, "Sn 5p": 28, "Sr 4d": 15, "Sn 5s": 3, "Ag 4d": 2, "the rest": 10}, "states_at_the_fermi_level_per_eV_per_atom_of_its_element": {"Sr 4d": 0.3, "Rh 4d": 0.41, "Ag 4d": 0.089, "Sn 5s": 0.046, "Sn 5p": 0.37}}, "ground_state": {"method": "r²SCAN", "program": "our DFT code", "energy_above_hull_meV_per_atom": 30, "magnetic_order": "none"}, "notes_on_the_results": {"notes": ["Within 1.5 eV of the Fermi level the density of states, per eV and atom and averaged over about 0.1 eV, is highest (2.02) at the lower end of that range. Within 1.5 eV of the Fermi level it is lowest (0.37) at −0.20 eV."]}, "run_times": {"this_property": ["Our DFT code, r²SCAN single point with density of states, 2 runs (10 atoms, 256 k-points, 1,350-point k-mesh for the density of states): 48 to 56 s each on 16 vCPUs (AMD EPYC).", "Of these, the runs added for the analysis of the shells (methods run: r²SCAN) used 15 vCPU-minutes.", "Of these, the runs added for the analysis of the Fermi level (methods run: r²SCAN) used 13 vCPU-minutes.", "A calculation may also rest on runs that weren't added for it."]}}